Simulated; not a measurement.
{"material": "amorphous SiO₂/largely crystalline HfO₂ with an oxide layer of 50% B and 50% Sc, at 10.9×10¹⁴ cations/cm²", "family": "thinner and thicker dipole layers between amorphous silica and largely crystalline hafnia", "design": {"dopant": "Sc", "codopant": "B", "share": 50, "cations": 12}, "added_cations_1e14_per_cm2": {"B": 5.44, "Sc": 5.44}, "method": "Learned potentials made this structure. NEP89 quenched the two films, and PET-MAD relaxed them, and then, with every mass set to 25 u, melted the middle of the stack at 5000 K, held it at 3200 K for 4.5 ps, cooled it to 1400 K in 9 ps and then to 100 K, and relaxed it. r²SCAN at 500 eV (PAW, Γ point, dipole correction) then relaxed it for up to 12 steps, towards 0.12 eV/Å. Atoms tagged 0 stayed where the potentials put them, and those tagged 2 moved as one body. The undoped stacks' and crystalline oxides' values were calculated beforehand in the DFT code, with the same PAW files. A threshold shift is the vacuum step of a blank, which is the same stack with a layer of HfO₂, less this stack's. The blank's layer has as many cations as this one. What HSE06 adds to the blank is taken from a blank with eight. No cell was tested for whether bonds still join the silica to the hafnia.", "check_against_measurements": "At this dose the method failed its check. With La, Al and Y, mean shifts from the blank were 0.37 V off, where predicting no shift gives 0.29, though the three came out in the measured order. From the stack with no layer, which wasn't the check's zero, they were 0.20 V off. The measured values were interpolated or scaled from other doses, and the other elements and quantities are unchecked at this one. No measured shift was compared for B. Measured with Sc alone, in other stacks: −0.05 V for a whole film of its oxide, with fixed charge taken out (Adachi et al., ECS Transactions 11(4), 157, 2007).", "limits": "There is no silicon channel, gate metal or fixed charge, and the layer was put at the interface by hand. The potentials have no explicit long-range electrostatics. PET-MAD's energies favour large dipoles more than r²SCAN's do, so it probably exaggerates differences between layers. The slab's free faces can set its gap. The melt's height is fixed by an assumed volume for each oxide, which the added thickness mostly repeats.", "note": "This is one small glass. Its step scatters from glass to glass by 0.6 to 1.2 V, depending on the layer, so only the mean of many is a prediction. A state's shares are as the DFT code divides it among the atoms, and another division would give other shares.", "zero_of_the_shifts": "The blank only adds HfO₂ to HfO₂, which should shift nothing, yet its vacuum step lies 0.41 ± 0.05 V from that of the stack with no layer, for an unknown cause. So the zero of these shifts is unsure by about that much, and those from the blank were mostly more negative than the measured ones. This layer's mean shift is negative from the blank and positive from the stack with no layer, so the calculation doesn't show which way it moves a threshold.", "threshold_shift_of_all_cells_V": {"mean": -0.246, "standard_error": 0.081, "cells": 127, "mean_from_the_stack_with_no_layer": 0.161}, "r2SCAN": {"vacuum_step_hafnia_less_silica_eV": 0.186, "slab_gap_eV": 2.829, "highest_filled_state_shares": {"O": 0.95, "Si": 0.0, "Hf": 0.04, "Sc": 0.0, "B": 0.0}, "lowest_empty_state_shares": {"O": 0.54, "Si": 0.45, "Hf": 0.0, "Sc": 0.01, "B": 0.0}, "threshold_shift_V": -1.941, "largest_force_left_eV_per_angstrom": 0.267, "dopants": {"B": {"effective_coordination_number": 2.98, "oxygen_bond_angstrom": 1.371, "share_of_its_oxygens_on_Si": 0.24, "share_of_its_oxygens_on_Hf": 0.41}, "Sc": {"effective_coordination_number": 4.73, "oxygen_bond_angstrom": 2.062, "share_of_its_oxygens_on_Si": 0.41, "share_of_its_oxygens_on_Hf": 0.48}}, "Si_O_Si_bridges": 39, "oxygens_on_one_Si": 16, "O_O_bonds": 0}, "structure_from_the_learned_potentials": {"cell_angstrom": [10.5, 10.5, 30.0], "elements": "O O O O O O O O O Si O O Si Si O Si Si Si O O O O O O O Si O O O O O Si O O O O O O O O O O Si Si Si O Si O O O Si O O O Si Si O O Si Si Si O Si O Si Si O O Si O Si Si O Hf O O Hf Hf Hf O O Hf Hf O O O O Hf O O O O Hf Hf Hf Hf Hf O O O O Hf Hf O O O Hf O Hf O O O Hf Hf O O Hf O O Hf O Hf O O O Hf Hf O O O O O O Hf O O O O O O O O O O Sc O Sc O O B Sc O Sc B O O O O B O B O O O O B O O Sc B Sc O O O", "tags": "011011101101010001010010001001110010000111001101111111010001000001001111211122121221111211221111112221122222122211212222221212211111221222121111111111111111111111111111111111", "positions_angstrom": [[2.528, 2.356, 7.986], [4.438, 6.205, 9.881], [0.141, 8.247, 10.346], [9.384, 2.866, 5.713], [1.083, 2.226, 10.282], [2.014, 0.646, 11.954], [10.261, 8.103, 16.977], [5.701, 1.542, 8.372], [3.99, 1.768, 10.409], [1.503, 7.55, 10.072], [9.777, 0.232, 5.983], [3.848, 5.102, 12.347], [1.121, 2.605, 8.76], [0.677, 0.056, 15.34], [4.651, 5.591, 5.444], [5.046, 5.304, 8.598], [5.757, 1.38, 6.759], [9.537, 9.477, 10.004], [10.267, 6.33, 7.799], [0.391, 0.249, 16.967], [6.161, 8.542, 8.101], [0.676, 4.146, 8.604], [3.73, 2.518, 12.866], [8.3, 8.687, 6.432], [2.06, 7.514, 8.584], [2.782, 2.344, 6.368], [4.429, 10.448, 12.35], [6.246, 7.569, 5.658], [6.214, 5.723, 7.566], [9.384, 5.283, 10.064], [5.561, 9.14, 10.471], [3.966, 6.424, 11.436], [2.756, 3.814, 5.68], [6.211, 10.37, 6.284], [6.468, 1.998, 10.935], [10.495, 1.789, 7.919], [9.468, 9.701, 8.438], [2.093, 6.323, 6.274], [4.251, 1.66, 6.146], [4.647, 7.64, 12.263], [10.072, 0.155, 10.931], [8.048, 9.033, 10.3], [6.706, 8.83, 6.604], [8.045, 3.649, 6.3], [5.357, 9.137, 12.082], [6.69, 9.307, 13.002], [3.29, 5.213, 6.262], [0.116, 5.478, 16.709], [6.667, 1.686, 13.651], [6.932, 6.784, 10.141], [3.537, 1.222, 11.895], [5.479, 3.917, 9.389], [9.088, 3.046, 15.345], [2.358, 6.972, 11.228], [1.117, 7.121, 7.313], [6.745, 2.611, 12.407], [1.428, 1.684, 5.719], [7.371, 4.934, 5.472], [9.78, 4.975, 8.565], [0.584, 1.313, 11.52], [6.162, 5.963, 5.961], [6.855, 2.518, 6.323], [9.676, 9.382, 6.867], [8.59, 4.231, 7.74], [10.389, 1.69, 6.287], [6.691, 8.303, 9.675], [3.717, 4.89, 7.792], [0.492, 8.458, 6.622], [3.499, 4.006, 13.565], [7.097, 4.131, 12.314], [5.37, 2.33, 9.742], [9.761, 6.771, 16.258], [3.462, 9.281, 24.556], [2.092, 1.833, 17.014], [8.686, 0.432, 18.884], [3.26, 0.044, 16.982], [1.713, 2.881, 24.126], [1.714, 8.13, 24.124], [10.366, 4.682, 18.947], [6.965, 6.84, 24.493], [5.708, 6.18, 18.591], [3.462, 5.466, 23.026], [5.214, 8.129, 24.125], [2.05, 9.664, 15.12], [7.133, 0.731, 16.385], [10.349, 2.174, 12.608], [6.894, 5.759, 20.885], [10.467, 0.216, 23.025], [10.29, 8.289, 20.325], [2.162, 1.102, 18.887], [10.461, 4.031, 24.55], [5.212, 9.596, 22.736], [1.565, 1.908, 20.554], [6.88, 9.791, 19.253], [5.218, 7.186, 20.354], [10.182, 9.406, 18.469], [5.246, 1.956, 20.475], [9.947, 7.086, 14.617], [10.464, 6.842, 24.492], [3.465, 1.591, 24.498], [1.714, 4.345, 22.734], [7.76, 2.55, 16.61], [3.47, 9.868, 19.142], [8.716, 9.6, 22.732], [1.716, 1.618, 22.544], [8.717, 6.871, 22.538], [8.713, 2.879, 24.119], [10.464, 9.283, 24.55], [8.748, 1.823, 20.313], [6.961, 4.029, 24.546], [5.21, 1.617, 22.538], [6.965, 1.59, 24.489], [8.588, 7.143, 20.385], [1.558, 7.277, 20.311], [5.213, 6.868, 22.541], [8.328, 8.448, 18.718], [5.212, 2.88, 24.12], [8.713, 4.348, 22.731], [8.719, 1.62, 22.536], [10.463, 5.465, 23.024], [1.716, 6.867, 22.541], [6.964, 0.213, 23.024], [0.005, 0.61, 20.885], [3.464, 4.032, 24.552], [3.712, 5.511, 20.776], [6.963, 5.465, 23.024], [3.464, 0.214, 23.03], [10.446, 5.767, 20.831], [5.277, 0.744, 18.947], [8.142, 6.502, 16.361], [4.95, 3.831, 19.5], [3.487, 0.467, 20.91], [1.716, 9.594, 22.732], [8.715, 8.132, 24.121], [6.983, 0.495, 20.901], [3.463, 6.84, 24.496], [10.464, 1.59, 24.496], [5.211, 4.346, 22.73], [3.25, 3.137, 20.788], [6.964, 9.281, 24.549], [7.053, 2.96, 20.538], [10.448, 3.104, 20.261], [8.66, 5.727, 18.95], [6.871, 8.333, 20.738], [0.119, 3.356, 14.148], [3.861, 6.113, 17.073], [6.94, 4.554, 19.228], [8.502, 3.182, 18.419], [9.818, 5.055, 13.223], [5.129, 6.477, 17.352], [8.625, 8.771, 13.82], [8.827, 7.109, 12.617], [6.248, 10.414, 14.848], [3.928, 4.24, 20.311], [2.063, 4.226, 14.242], [3.414, 8.136, 20.559], [3.562, 3.259, 16.614], [9.983, 10.057, 14.392], [3.277, 9.947, 15.715], [1.572, 5.874, 18.85], [4.772, 3.628, 15.992], [5.991, 3.556, 16.62], [4.699, 4.085, 14.684], [4.446, 9.798, 15.088], [5.856, 7.164, 16.411], [9.592, 6.318, 13.497], [1.219, 3.437, 17.833], [7.441, 8.577, 15.4], [8.044, 5.663, 11.379], [7.15, 7.421, 16.102], [2.216, 5.089, 17.006], [1.221, 1.632, 15.144], [5.157, 8.722, 18.856], [1.688, 8.887, 18.899]]}, "structure_after_r2SCAN": {"cell_angstrom": [10.5, 10.5, 30.0], "elements": "O O O O O O O O O Si O O Si Si O Si Si Si O O O O O O O Si O O O O O Si O O O O O O O O O O Si Si Si O Si O O O Si O O O Si Si O O Si Si Si O Si O Si Si O O Si O Si Si O Hf O O Hf Hf Hf O O Hf Hf O O O O Hf O O O O Hf Hf Hf Hf Hf O O O O Hf Hf O O O Hf O Hf O O O Hf Hf O O Hf O O Hf O Hf O O O Hf Hf O O O O O O Hf O O O O O O O O O O Sc O Sc O O B Sc O Sc B O O O O B O B O O O O B O O Sc B Sc O O O", "tags": "011011101101010001010010001001110010000111001101111111010001000001001111211122121221111211221111112221122222122211212222221212211111221222121111111111111111111111111111111111", "positions_angstrom": [[2.528, 2.356, 7.986], [4.413, 6.215, 9.851], [0.138, 8.337, 10.34], [9.384, 2.866, 5.713], [1.064, 2.239, 10.268], [1.861, 0.728, 11.964], [10.169, 8.325, 16.671], [5.701, 1.542, 8.372], [3.915, 1.862, 10.389], [1.458, 7.571, 10.059], [9.777, 0.232, 5.983], [3.819, 5.108, 12.281], [1.121, 2.605, 8.76], [0.603, 0.28, 14.865], [4.651, 5.591, 5.444], [5.046, 5.304, 8.598], [5.757, 1.38, 6.759], [9.484, 9.516, 10.004], [10.267, 6.33, 7.799], [0.223, 0.518, 16.438], [6.161, 8.542, 8.101], [0.676, 4.146, 8.604], [3.553, 2.566, 12.859], [8.3, 8.687, 6.432], [2.06, 7.514, 8.584], [2.782, 2.344, 6.368], [4.264, 10.494, 12.207], [6.246, 7.569, 5.658], [6.214, 5.723, 7.566], [9.381, 5.305, 10.052], [5.458, 9.137, 10.387], [3.902, 6.437, 11.392], [2.756, 3.814, 5.68], [6.211, 10.37, 6.284], [6.416, 1.97, 10.929], [10.495, 1.789, 7.919], [9.468, 9.701, 8.438], [2.093, 6.323, 6.274], [4.251, 1.66, 6.146], [4.526, 7.687, 12.203], [9.944, 0.243, 10.902], [7.986, 9.086, 10.29], [6.706, 8.83, 6.604], [8.045, 3.649, 6.3], [5.199, 9.187, 11.988], [6.552, 9.403, 12.834], [3.29, 5.213, 6.262], [0.002, 5.678, 16.212], [6.61, 1.651, 13.633], [6.906, 6.79, 10.127], [3.386, 1.3, 11.854], [5.488, 3.919, 9.377], [9.051, 2.879, 15.175], [2.281, 6.916, 11.193], [1.117, 7.121, 7.313], [6.744, 2.576, 12.392], [1.428, 1.684, 5.719], [7.371, 4.934, 5.472], [9.78, 4.975, 8.565], [0.446, 1.406, 11.508], [6.162, 5.963, 5.961], [6.855, 2.518, 6.323], [9.676, 9.382, 6.867], [8.59, 4.231, 7.74], [10.389, 1.69, 6.287], [6.648, 8.307, 9.679], [3.717, 4.89, 7.792], [0.492, 8.458, 6.622], [3.481, 4.076, 13.537], [7.108, 4.087, 12.293], [5.334, 2.338, 9.738], [9.702, 7.038, 15.882], [3.294, 9.727, 23.98], [2.026, 2.104, 16.556], [8.54, 1.104, 18.158], [3.14, 0.308, 16.474], [1.546, 3.326, 23.55], [1.546, 8.575, 23.548], [10.233, 5.057, 18.465], [6.797, 7.286, 23.917], [5.564, 6.593, 17.994], [3.295, 5.911, 22.45], [5.046, 8.574, 23.549], [1.902, 9.777, 14.71], [6.747, 0.672, 16.431], [10.153, 2.402, 12.43], [6.74, 6.2, 20.299], [10.299, 0.662, 22.449], [10.193, 8.665, 19.824], [1.873, 1.301, 18.356], [10.293, 4.477, 23.974], [5.044, 10.042, 22.16], [1.416, 2.287, 19.98], [6.677, 10.296, 18.542], [5.103, 7.613, 19.773], [10.108, 9.811, 18.028], [5.06, 2.425, 19.921], [9.969, 7.412, 14.264], [10.296, 7.287, 23.916], [3.297, 2.037, 23.922], [1.546, 4.791, 22.158], [7.799, 2.437, 16.541], [3.314, 10.216, 18.657], [8.548, 10.046, 22.156], [1.548, 2.064, 21.968], [8.549, 7.316, 21.962], [8.546, 3.324, 23.543], [10.296, 9.729, 23.974], [8.601, 2.3, 19.809], [6.793, 4.475, 23.97], [5.042, 2.062, 21.962], [6.797, 2.035, 23.913], [8.426, 7.621, 19.837], [1.462, 7.609, 19.751], [5.046, 7.314, 21.965], [8.241, 9.013, 18.226], [5.044, 3.325, 23.544], [8.545, 4.794, 22.155], [8.551, 2.066, 21.96], [10.295, 5.91, 22.448], [1.548, 7.313, 21.965], [6.796, 0.659, 22.448], [-0.195, 0.987, 20.279], [3.296, 4.478, 23.976], [3.497, 5.967, 20.212], [6.795, 5.911, 22.448], [3.296, 0.66, 22.454], [10.342, 6.164, 20.28], [4.997, 1.192, 18.435], [8.089, 6.683, 15.855], [4.812, 4.325, 18.996], [3.284, 0.925, 20.366], [1.548, 10.039, 22.156], [8.547, 8.577, 23.545], [6.848, 0.934, 20.264], [3.295, 7.286, 23.92], [10.296, 2.036, 23.92], [5.043, 4.792, 22.154], [3.032, 3.584, 20.128], [6.796, 9.727, 23.973], [6.882, 3.403, 19.956], [10.324, 3.523, 19.823], [8.562, 6.2, 18.419], [6.702, 8.774, 20.115], [-0.016, 3.528, 14.028], [3.768, 6.369, 16.424], [6.819, 4.978, 18.624], [8.488, 3.682, 18.006], [9.675, 5.254, 13.096], [5.012, 6.774, 16.731], [8.552, 9.021, 13.429], [8.736, 7.278, 12.355], [6.075, 10.394, 14.752], [3.739, 4.703, 19.735], [2.081, 4.42, 14.291], [3.302, 8.568, 20.033], [3.635, 3.376, 16.449], [9.922, 10.338, 13.87], [3.124, 10.037, 15.313], [1.48, 6.197, 18.282], [4.855, 3.688, 15.861], [6.082, 3.616, 16.485], [4.78, 4.102, 14.53], [4.289, 9.679, 14.771], [5.807, 7.371, 15.77], [9.529, 6.563, 13.256], [1.122, 3.696, 17.364], [7.52, 8.849, 15.118], [8.022, 5.635, 11.366], [7.128, 7.625, 15.637], [2.13, 5.324, 16.487], [1.227, 1.824, 14.657], [5.011, 9.134, 18.24], [1.582, 9.169, 18.345]]}, "run_times": ["melt and quench of 2 cells with the learned potential PET-MAD, 64 runs (174 atoms): 3,039 to 5,379 s each on 4 vCPUs (AMD EPYC).", "r²SCAN relaxation, 127 runs (174 atoms): 98 to 826 s each on 16 vCPUs (AMD EPYC, Intel Xeon).", "HSE06 single point, 4 runs (174 atoms): 584 to 919 s each on 16 vCPUs (AMD EPYC, Intel Xeon)."]}